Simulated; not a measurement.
{"formula": "AgCuZnF6", "space_group": "C2/c", "property": "electric field gradients and quadrupole couplings", "method": {"name": "r²SCAN+U (U = 3 eV on Cu)", "program": "dft", "known_error": "In our tests on 74 crystals, none a known magnet or with a U, 83 quadrupole couplings lay typically 10% from the measured ones, but small ones can be far off, and in four salts with nearly degenerate d orbitals Fe's Mössbauer splittings were mostly 1.6 to 3 times too large."}, "notes": ["The gradients are for atoms at rest. Vzz is the tensor's principal value of largest size. A coupling is the size of eQVzz/h, for the isotope's tabulated quadrupole moment Q (Stone, IAEA, INDC(NDS)-0833, 2021). A site's number counts its element's sites in the structure's order.", "The gradients are those of the magnetic state, whose order, uneven filling of the orbitals or slight distortion can give a site a gradient or an asymmetry that the structure's symmetry forbids. Where it makes a site's atoms differ, the largest is given. An NQR line leaves out the hyperfine field of that order, which would split it.", "The remaining notes are on the crystal's structure and ground state.", "r²SCAN+U can choose the wrong magnetic order, or give one to a crystal that really has none.", "Where Cu is beyond divalent, the gap and the moments can be false: r²SCAN with a U gave both to LaCuO₃, whose films are paramagnetic metals (Wang et al., arXiv:2504.07369, 2025).", "With a U, an order of the d orbitals can distort a crystal far more than it really does."], "caution": "Some of these results are doubtful; see the notes after them.", "values": {"sites": {"Ag": {"Vzz_1e21_V_per_m2": -16.6, "asymmetry": 0.8}, "Cu": {"Vzz_1e21_V_per_m2": -23.4, "asymmetry": 0.02, "Vzz_axis": "at 86° to its shortest bond (to F)", "isotope": "63Cu", "quadrupole_coupling_size_MHz": 124, "highest_NQR_line_MHz": 62.2}, "Zn": {"Vzz_1e21_V_per_m2": 1.99, "asymmetry": 0.94, "isotope": "67Zn", "quadrupole_coupling_size_MHz": 5.86, "highest_NQR_line_MHz": 1.57}, "F1": {"Vzz_1e21_V_per_m2": -9.75, "asymmetry": 0.63}, "F2": {"Vzz_1e21_V_per_m2": 12.4, "asymmetry": 0.59}, "F3": {"Vzz_1e21_V_per_m2": -8.97, "asymmetry": 0.51}}}, "structure": {"cell": {"a": 5.387, "b": 8.956, "c": 9.502, "beta": 93.56}, "sites": [["Ag", "4a", 0, 0, 0], ["Cu", "4e", 0, 0.3456, 0.25], ["Zn", "4e", 0, 0.6842, 0.25], ["F", "8f", 0.1505, 0.4927, 0.8618], ["F", "8f", 0.1647, 0.1571, 0.8751], ["F", "8f", 0.1877, 0.197, 0.3531]], "relaxed_in": "r²SCAN+U (U = 3 eV on Cu)", "starting_structure": "a calculated one from the Alexandria database"}, "ground_state": {"method": "r²SCAN+U", "program": "dft", "energy_above_hull_meV_per_atom": 29, "magnetic_order": "antiferromagnetic"}, "notes_on_the_results": {"notes": ["By Löwdin's projections, Cu's d orbitals hold 9.14 electrons, and dxy + dx²−y² − (dxz + dyz)/2 − dz² is −0.75, with z along the axis of Vzz. These counts move charge from anions to cations, so they compare only between sites with like neighbours, and to about 0.03 electron. A positive imbalance makes Vzz more positive, but uneven p orbitals, which aren't counted, often outweigh it.", "Where the asymmetry is near 1, Vzz's sign and axis say little.", "The remaining notes are on the crystal's structure and ground state.", "The crystal's relaxation began in space group P-31c with 18 atoms in the primitive cell, and didn't keep that symmetry.", "The electrons with a U may settle in several states, and this is the lowest that a search found in this cell.", "The crystal has moments on Ag, which has no U, and in our tests on such compounds the gap in r²SCAN+U was typically a third of HSE06's."]}, "run_times": {"this_property": ["r²SCAN+U single point with electric field gradients (36 atoms, 96 k-points, spin-polarised): 67 s on 16 vCPUs (AMD EPYC).", "r²SCAN+U single point (36 atoms, 96 k-points, spin-polarised): 83 s on 16 vCPUs (AMD EPYC).", "Together these used 40 vCPU-minutes."]}}